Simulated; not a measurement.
{"formula": "LaZnPO", "space_group": "R-3m", "property": "spin–orbit splittings at the band edges", "method": {"name": "r²SCAN with spin–orbit coupling", "program": "dft", "known_error": "In our tests on 11 semiconductors with no atom heavier than tellurium, r²SCAN's split-off energies were typically 5% under the measured ones (in Carrier and Wei, arXiv:cond-mat/0403409), while its gaps are usually too narrow, and its spin splittings have had only one test against measurement (Sakano et al., arXiv:1205.3005)."}, "notes": ["The bands, and so the gap, were made self-consistent with spin–orbit coupling, with no atom moved.", "The crystal has an inversion, which with time reversal keeps every level twofold, so no band's spins are split.", "Coordinates of k are in the reciprocal axes of the conventional cell.", "The remaining notes are on the crystal's structure and ground state.", "The gap in r²SCAN is typically 20 to 30% too narrow, by our tests."], "structure": {"cell": {"a": 4.029, "c": 31.559}, "sites": [["La", "6c", 0, 0, 0.1179], ["Zn", "6c", 0, 0, 0.3042], ["P", "6c", 0, 0, 0.3842], ["O", "6c", 0, 0, 0.1948]], "relaxed_in": "r²SCAN", "starting_structure": "a calculated one from the Alexandria database"}, "values": {"r²SCAN_gap_without_the_coupling_eV": 1.45, "r²SCAN_gap_with_the_coupling_eV": 1.43, "valence_top_at": "zone-boundary point k = (0, 0, 1.5)", "conduction_bottom_at": "zone-boundary point k = (0, 0, 1.5)", "valence_spin_splitting_meV": 0, "valence_spin_splitting_coefficient_α_eV_Å": 0, "conduction_spin_splitting_meV": 0, "conduction_spin_splitting_coefficient_α_eV_Å": 0}, "measured": ["Measured on LaZnPO (P4/nmm): band gap 1.5 eV (approximate).", "Measured on LaZnPO (phase not stated): optical gap 1.7 eV (direct allowed; weak absorption tail below 3 eV, assigned with bulk data and calculations, optical absorption)."], "ground_state": {"method": "r²SCAN", "program": "dft", "energy_above_hull_meV_per_atom": 0, "magnetic_order": "none"}, "notes_on_the_results": {"notes": ["Without the coupling, neither edge is a threefold level that lies clear of the other bands, so no split-off energy is given."]}, "run_times": {"this_property": ["r²SCAN+SOC single point with band energies (8 atoms, 100 k-points, with a search for the band edges over many further k-points): 10 s on 16 vCPUs (AMD EPYC)."]}}